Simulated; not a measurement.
{"formula": "ZrV4B2", "space_group": "Cmmm", "property": "Bader charges", "method": {"name": "r²SCAN, with Bader's analysis of the density", "program": "our DFT code", "known_error": "In our tests on over 100 crystals, our DFT code's and VASP's mean charges of an element differed by 0.01 e in the median, and by about 0.3 e at most, in perchlorates, where our DFT code's match a calculation with all the electrons."}, "notes": ["A Bader charge is not an oxidation state: in a salt it's usually smaller, and in an alloy it also counts how the atoms share the space.", "Our own script averages the atoms' charges, and gives any maximum of the density on a bond between two like atoms of a non-metal or metalloid to those atoms.", "Electrons between the atoms, as in an electride, count as an atom's unless the density has a maximum there."], "caution": "The crystal's structure or ground state is in some doubt; see the notes after the results.", "structure": {"cell": {"a": 3.443, "b": 14.488, "c": 3.409}, "sites": [["Zr", "2a", 0, 0, 0], ["V", "4i", 0, 0.3287, 0], ["V", "4j", 0, 0.1705, 0.5], ["B", "4j", 0, 0.4386, 0.5]], "relaxed_in": "r²SCAN", "starting_structure": "a calculated one from the Alexandria database"}, "values": {"mean_charges_e": {"Zr": 1.63, "V": 0.3, "B": -1.42}, "mean_basin_volumes_Å3": {"Zr": 12.5, "V": 12.1, "B": 12.1}}, "ground_state": {"method": "r²SCAN", "program": "our DFT code", "energy_above_hull_meV_per_atom": 90, "magnetic_order": "antiferromagnetic", "kind_of_order_is_decided_in_this_method": false}, "notes_on_the_results": {"notes": ["The remaining notes are on the crystal's structure and ground state.", "The magnetic order is undecided, since the lowest states are too close to rank with confidence. DFT often gives a metal weak moments that the real one lacks, so this one's may not be real."]}, "run_times": {"this_property": ["Our DFT code, r²SCAN single point with Bader charges (7 atoms, 1,024 k-points, spin-polarised): 72 s on 16 vCPUs (Intel Xeon)."]}}